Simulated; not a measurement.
{"formula": "AgVCl6", "space_group": "R-3", "property": "band gap", "method": {"name": "HSE06, without phonons or spin–orbit coupling, but for the values that name the coupling", "program": "dft", "known_error": "In our tests on nine compounds of Cu with an early transition metal, HSE06 was usually too wide, by 0.3 eV on average, and in two such oxides of Ag it was within 0.25."}, "notes": ["Coordinates of k are in the reciprocal axes of the conventional cell."], "values": {"band_gap_eV": 1.26, "gap_type": "indirect, but nearly direct", "valence_top_at": "zone-boundary point k = (0, 0.5, 1)", "conduction_bottom_at": "zone-boundary point k = (0.5, 0, 0.5)", "least_direct_gap_eV": 1.29, "least_direct_gap_at": "zone-boundary point k = (0.5, 0, 0.5)", "band_gap_with_spin_orbit_eV": 1.25}, "structure": {"cell": {"a": 6.121, "c": 16.85}, "sites": [["Ag", "3a", 0, 0, 0], ["V", "3b", 0, 0, 0.5], ["Cl", "18f", 0.016, 0.3118, 0.4227]], "relaxed_in": "r²SCAN", "starting_structure": "a calculated one from the Alexandria database"}, "ground_state": {"method": "r²SCAN", "program": "dft", "energy_above_hull_meV_per_atom": 30, "band_gap_eV": 0.55, "magnetic_order": "none"}, "notes_on_the_results": {"notes": ["The gap with spin–orbit coupling is HSE06's, less the 0.01 eV that the coupling takes from the gap in r²SCAN on this structure."]}, "run_times": {"this_property": ["HSE06 single point with band energies (8 atoms, 98 k-points, bands at 4 k-points): 17 s on 16 vCPUs (Intel Xeon).", "r²SCAN+SOC single point with band energies (8 atoms, 98 k-points, with a search for the band edges over many further k-points): 12 s on 16 vCPUs (Intel Xeon).", "Together these used 7.7 vCPU-minutes.", "Of these, the runs added for a study of the band edges with spin–orbit coupling (methods run: r²SCAN+SOC) used 3.2 vCPU-minutes.", "A calculation may also rest on runs that weren't added for it."]}}